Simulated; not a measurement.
{"formula": "Eu3Fe5O12", "space_group": "Ia-3d", "property": "the elastic constants, and the bulk, shear and Young's moduli, in a hybrid", "method": {"name": "small strains in a hybrid, starting from the crystal as relaxed in r²SCANh", "program": "dft", "run_in": "r²SCANh", "as_run": ["The DFT code strained the relaxed crystal in r²SCANh. Its stresses aren't corrected for its coarse k-mesh, since we make no such correction for a magnetic insulator."], "in_general": "The crystal is strained slightly along each independent direction, in the hybrid that relaxed it and its own magnetic order. Each cell's atoms are relaxed on a coarse k-mesh, and r²SCAN's change of stress on a fine one corrects for that, except in a magnetic or correlated insulator, or where a strain nearly closes r²SCAN's gap. The moduli are Hill's means at 0 K. The DFT code relaxes the crystal and each strained cell's atoms, and gives the stresses. Our own scripts combine them and fit the constants."}, "notes": ["The DFT code strained the relaxed crystal in r²SCANh. Its stresses aren't corrected for its coarse k-mesh, since we make no such correction for a magnetic insulator."], "structure": {"cell": {"a": 12.462}, "sites": [["Eu", "24c", 0.125, 0, 0.25], ["Fe", "16a", 0, 0, 0], ["Fe", "24d", 0.375, 0, 0.25], ["O", "96h", 0.0283, 0.0545, 0.6498]], "relaxed_in": "r²SCANh", "starting_structure": "a measured one from the Crystallography Open Database"}, "values": {"bulk_modulus_in_GPa": 162, "shear_modulus_in_GPa": 77, "Young's_modulus_in_GPa": 199}, "notes_on_the_results": {"notes": ["Elastic constants in GPa (atoms relaxed under strains of about 1%): C₁₁ = 271, C₁₂ = 108, C₄₄ = 74.1.", "A polycrystal, by Hill's mean: bulk modulus 162 GPa, shear modulus 76.9 GPa, Young's modulus 199 GPa, Poisson's ratio 0.30."]}, "run_times": {"this_calculation": ["r²SCANh relaxation in a fixed cell for the elastic constants, 3 runs (80 atoms, 2×2×2 k-mesh, spin-polarised): from 1.7 min (2 steps) to 4.8 min (5 steps) on 32 vCPUs (AMD EPYC), summing to 10 min."]}}